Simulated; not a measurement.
{"formula": "Sr2Mg16In", "space_group": "R3m", "property": "relaxed structure and formation energy", "method": {"name": "r²SCAN", "program": "dft", "known_error": "On alloys and other crystals with few anions or none in our tests, it missed measured formation enthalpies by 0.05 eV per atom and volumes by 1.5% on average. Its competing phases and elements may have used any of our builds. Put on one zero, their energies agreed within 0.13 meV per atom in nine of ten, but about one magnetic run in fifty ended in another state."}, "notes": ["A learned potential took the relaxation's first steps, and DFT finished it. No distortion of lower symmetry was looked for, except any that an order of spins or orbitals brings, so the crystal may be unstable against one.", "The hull is built from a list of measured and predicted phases of these elements, in the same method. Most of those were relaxed by a learned potential and then loosely by DFT, which in a few left the potential's cell as it was.", "The states at the Fermi level are averaged over about 0.1 eV.", "A label such as Sr1 counts that element's sites, in the structure's order.", "The formation energy is relative to fcc Sr (ferromagnetic in r²SCAN, unlike the real metal; the moments lower that metal by about 8 meV per Sr atom), hcp Mg and tetragonal In.", "Our list of phases has no other structure of this formula, so none was compared."], "structure": {"cell": {"a": 10.454, "c": 15.398}, "sites": [["Sr", "3a", 0, 0, 0], ["Sr", "3a", 0, 0, 0.3307], ["Mg", "3a", 0, 0, 0.574], ["Mg", "9b", 0.1659, 0.8341, 0.1528], ["Mg", "9b", 0.1666, 0.8334, 0.4989], ["Mg", "9b", 0.168, 0.832, 0.8441], ["Mg", "18c", 0, 0.2969, 0.6653], ["In", "3a", 0, 0, 0.7683]], "relaxed_in": "r²SCAN", "before_relaxation": {"source": "a calculated one from the Alexandria database", "space_group": "R3m", "cell": {"a": 10.507, "c": 15.391}, "sites": [["Sr", "3a", 0, 0, 0], ["Sr", "3a", 0, 0, 0.3292], ["Mg", "3a", 0, 0, 0.5711], ["Mg", "9b", 0.1652, 0.8348, 0.1511], ["Mg", "9b", 0.1659, 0.8341, 0.4977], ["Mg", "9b", 0.1697, 0.8303, 0.8435], ["Mg", "18c", 0.0001, 0.2989, 0.6642], ["In", "3a", 0, 0, 0.7678]]}}, "values": {"formation_energy_eV_per_atom": -0.082, "energy_above_hull_meV_per_atom": 12, "cohesive_energy_eV_per_atom": 1.84, "band_gap_eV": 0.0, "states_at_fermi_level_per_eV_per_atom": 0.42, "unenhanced_sommerfeld_coefficient_mJ_per_K2_per_mol_of_atoms": 1.0, "density_g_per_cm3": 2.32, "volume_Å3_per_atom": 25.57, "magnetic_order": "none", "dimensions_of_bonding": 3, "is_polar": true, "nearest_neighbours_Å": {"Mg–In": 2.99, "Mg–Mg": 3.01, "Sr–In": 3.57, "Sr–Mg": 3.69}, "neighbours": {"Sr1": "1 In at 3.57 Å and 18 Mg at 3.69 to 4.05 Å", "Sr2": "19 Mg at 3.69 to 4.07 Å", "Mg1": "1 In at 2.99 Å, 12 Mg (3 at 3.23, 3 at 3.32 and 6 at 3.41 Å) and 1 Sr at 3.75 Å", "Mg2": "9 Mg at 3.02 to 3.32 Å and 3 Sr (1 at 3.82, 1 at 3.86 and 1 at 4.07 Å) [distorted icosahedron]", "Mg3": "9 Mg at 3.01 to 3.23 Å, 1 In at 3.17 Å and 2 Sr at 3.97 and 3.98 Å [icosahedron]", "Mg4": "8 Mg at 3.02 to 3.19 Å, 1 In at 3.26 Å and 3 Sr (1 at 3.81, 1 at 3.88 and 1 at 4.05 Å) [distorted icosahedron]", "Mg5": "9 Mg at 3.01 to 3.41 Å, 1 In at 3.49 Å and 2 Sr at 3.69 Å [distorted icosahedron]", "In": "13 Mg at 2.99 to 3.49 Å and 1 Sr at 3.57 Å"}, "lowest_mixture_of_other_formulas": [{"formula": "Sr2Mg17", "space_group": "P6_3/mmc", "share_of_atoms": 0.5, "formation_energy_eV_per_atom": -0.053, "structure_is_from": "the Materials Project"}, {"formula": "Mg", "share_of_atoms": 0.342}, {"formula": "SrMgIn", "space_group": "P4/nmm", "share_of_atoms": 0.158, "formation_energy_eV_per_atom": -0.428, "structure_is_by_analogy": true}], "energy_above_that_mixture_meV_per_atom": 12}, "notes_on_the_results": {"notes": ["The relaxed crystal is itself among the listed phases, one from Alexandria.", "No moments survive from a start with parallel spins."]}, "run_times": {"relaxation_and_ground_state": ["The learned potential PET-MAD, first guess at the structure, which DFT may not use (19 atoms): 16 s on 4 vCPUs (AMD EPYC).", "r²SCAN single point, 2 runs (19 atoms): 18 s (80 k-points, light settings) and 55 s (3×3×3 k-mesh, spin-polarised) on 4 vCPUs (AMD EPYC).", "r²SCAN single point, 2 runs (19 atoms): 14 s (80 k-points, spin-polarised, light settings) and 15 s (200 k-points) on 16 vCPUs (AMD EPYC).", "r²SCAN relaxation (19 atoms, 108 k-points, 4 steps): 16 s on 16 vCPUs (AMD EPYC).", "r²SCAN single point with band energies (19 atoms, 108 k-points, bands at 69 k-points): 23 s on 16 vCPUs (AMD EPYC).", "Together these used 24 vCPU-minutes."]}}